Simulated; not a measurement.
{"formula": "Rb2AgCdCl5", "space_group": "Cmc2_1", "property": "spin–orbit splittings at the band edges", "method": {"name": "r²SCAN with spin–orbit coupling", "program": "dft", "known_error": "In our tests on 11 semiconductors with no atom heavier than tellurium, r²SCAN's split-off energies were typically 5% under the measured ones (in Carrier and Wei, arXiv:cond-mat/0403409), while its gaps are usually too narrow, and its spin splittings have had only one test against measurement (Sakano et al., arXiv:1205.3005)."}, "notes": ["The bands, and so the gap, were made self-consistent with spin–orbit coupling, with no atom moved.", "Coordinates of k are in the reciprocal axes of the conventional cell.", "The remaining notes are on the crystal's structure and ground state.", "r²SCAN+rVV10 puts Cu's and Ag's filled d levels too high, so such a compound's gap is typically 1 to 2 eV too narrow, and can close."], "caution": "The crystal's structure or ground state is in some doubt; see the notes after the results.", "values": {"r²SCAN_gap_without_the_coupling_eV": 2.74, "r²SCAN_gap_with_the_coupling_eV": 2.67, "valence_top_at": "near k = (0.08, 0.92, 0)", "conduction_bottom_at": "Γ", "valence_spin_splitting_meV": 110, "valence_spin_splitting_coefficient_α_eV_Å": 0.51, "conduction_spin_splitting_meV": 0, "conduction_spin_splitting_coefficient_α_eV_Å": "under 0.05"}, "structure": {"cell": {"a": 4.105, "b": 18.125, "c": 13.231}, "sites": [["Rb", "4a", 0, 0.1087, 0], ["Rb", "4a", 0, 0.1373, 0.3821], ["Ag", "4a", 0, 0.4701, 0.2352], ["Cd", "4a", 0, 0.2084, 0.6738], ["Cl", "4a", 0, 0.0658, 0.6322], ["Cl", "4a", 0, 0.2833, 0.042], ["Cl", "4a", 0, 0.3106, 0.3061], ["Cl", "4a", 0, 0.35, 0.6887], ["Cl", "4a", 0, 0.4924, 0.9132]], "relaxed_in": "r²SCAN+rVV10", "starting_structure": "a calculated one from the Alexandria database"}, "ground_state": {"method": "r²SCAN+rVV10", "program": "dft", "energy_above_hull_meV_per_atom": 25, "magnetic_order": "none"}, "notes_on_the_results": {"notes": ["Without the coupling, neither edge is a threefold level that lies clear of the other bands, so no split-off energy is given.", "Spins at the valence edge: the band's two branches lie 108 meV apart. The edge lies 0.131 Å⁻¹ from the zone-boundary point k = (0, 1, 0), where time reversal makes them meet, and 33 meV higher than the band there. Near that point they part by 2αk, with a linear coefficient α of 0.51 eV Å along [1 0 0] and next to nothing across it. The spins keep mostly to one axis, along [0 1 0]. Their component along it makes up 100% of their squared length, with each direction of k weighted by its splitting squared. Rashba's pattern makes up 50% of the spins' squared length, with the same weights.", "Spins at the conduction edge: the band's two branches lie within 1 meV of each other. Near Γ they have no splitting that is linear in k, or one with a coefficient under 0.05 eV Å.", "The remaining notes are on the crystal's structure and ground state.", "The crystal's relaxation moved far from the starting structure."]}, "run_times": {"this_property": ["r²SCAN single point, 2 runs (18 atoms): 23 s (20 k-points) and 57 s (80 k-points) on 4 vCPUs (Intel Xeon).", "r²SCAN single point with band energies (18 atoms, 20 k-points, bands at 48 k-points): 23 s on 16 vCPUs (Intel Xeon).", "r²SCAN single point with band energies (18 atoms, 20 k-points, bands at 8 k-points): 33 s on 4 vCPUs (Intel Xeon).", "r²SCAN+SOC single point with band energies (18 atoms, 20 k-points, with a search for the band edges over many further k-points): 60 s on 16 vCPUs (AMD EPYC).", "Together these used 30 vCPU-minutes."]}}